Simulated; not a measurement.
{"formula": "Ti3Pt5", "space_group": "Ibam", "property": "plasma frequency and Fermi velocity", "method": {"name": "r²SCAN", "program": "Our DFT code and BoltzTraP2 26.3.1", "known_error": "In our tests on 28 metals, its plasma frequencies missed the measured ones by 13% in the median and were mostly too high, most of all in the magnets Fe and FeSn, at 1.7 and 2.6 times the measured."}, "notes": ["BoltzTraP2 interpolated the bands from 1024 irreducible k-points. The sums over the Fermi surface are at 300 K, without spin–orbit coupling. The plasma frequency is Drude's, unscreened. All electrons are taken to have one mean free path λ, which isn't calculated. Correlations that make electrons heavier are left out."], "values": {"plasma_frequency_eV": 2.58, "rms_fermi_velocity_1e5_m_per_s": 2.55, "resistivity_times_mean_free_path_1e-16_ohm_m2": 20.9, "lowest_plasma_frequency_eV": 2.27, "highest_plasma_frequency_eV": 2.91, "resistivity_times_mean_free_path_along_best_axis_1e-16_ohm_m2": 16.5, "resistivity_times_mean_free_path_along_worst_axis_1e-16_ohm_m2": 27.8}, "structure": {"cell": {"a": 5.449, "b": 10.984, "c": 8.222}, "sites": [["Ti", "4a", 0, 0, 0.25], ["Ti", "8j", 0.2081, 0.3544, 0], ["Pt", "4b", 0.5, 0, 0.25], ["Pt", "8g", 0, 0.243, 0.25], ["Pt", "8j", 0.2112, 0.103, 0]], "relaxed_in": "r²SCAN", "starting_structure": "a calculated one from the Materials Project"}, "ground_state": {"method": "r²SCAN", "program": "our DFT code", "energy_above_hull_meV_per_atom": 0, "magnetic_order": "none"}, "notes_on_the_results": {"notes": ["The plasma frequency is 2.91 eV along a, 2.52 along c and 2.27 along b, with a root mean square of 2.58.", "The resistivity times λ is 16.5 × 10⁻¹⁶ Ω m² along a, 21.4 along c and 27.8 along b, with a harmonic mean of 20.9.", "The remaining notes are on the crystal's structure and ground state.", "An estimate puts this formula's other structure higher. It rests on a stored DFT result in VASP's r²SCAN+rVV10, shifted by a fit to the scale of our DFT code's r²SCAN. Only the shift depends on a structure that a learned potential relaxed."]}, "run_times": {"this_property": ["Our DFT code, r²SCAN single point with band energies, 8 runs (16 atoms, 192 k-points): from 12 s (bands at 54 k-points) to 66 s (bands at 320 k-points) on 16 vCPUs, summing to 5.5 min.", "BoltzTraP2, band interpolation and Boltzmann transport, 4 runs (16 atoms, 8 bands): from 4 s (54 irreducible k-points) to 7 s (1,024 irreducible k-points) on 4 vCPUs (AMD EPYC), summing to 20 s.", "Together these used 89 vCPU-minutes."]}}